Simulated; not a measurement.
{"formula": "LiCdSb", "space_group": "F-43m", "property": "relaxed structure and formation energy", "method": {"name": "r²SCAN+rVV10", "program": "dft", "known_error": "On compounds with a large volume per atom in our tests, it missed measured formation enthalpies by 0.06 eV per atom and volumes by 1.7% on average. Its competing phases and elements may have used any of our builds. Put on one zero, their energies agreed within 0.13 meV per atom in nine of ten, but about one magnetic run in fifty ended in another state."}, "notes": ["A learned potential took the relaxation's first steps, and DFT finished it. No distortion of lower symmetry was looked for, except any that an order of spins or orbitals brings, so the crystal may be unstable against one.", "The values with spin–orbit coupling rest on a further run, with no atom moved. All the others leave it out.", "The hull is built from a list of measured and predicted phases of these elements, in the same method. Most of those were relaxed by a learned potential and then loosely by DFT, which in a few left the potential's cell as it was.", "The formation energy is relative to bcc Li, hcp Cd and rhombohedral Sb.", "Without spin–orbit coupling, a narrow gap in r²SCAN+rVV10 of a compound of Sb, Te, Hg or Tl can be too wide as well as too narrow.", "With spin–orbit coupling a gap in r²SCAN+rVV10 is usually too narrow, so it needn't be nearer the real one than the gap without."], "values": {"formation_energy_eV_per_atom": -0.453, "energy_above_hull_meV_per_atom": 0, "cohesive_energy_eV_per_atom": 2.37, "band_gap_eV": 0.81, "gap_is_direct": true, "least_direct_gap_eV": 0.81, "density_g_per_cm3": 5.45, "volume_Å3_per_atom": 24.49, "magnetic_order": "none", "formation_energy_with_spin_orbit_eV_per_atom": -0.453, "band_gap_with_spin_orbit_eV": 0.61, "least_direct_gap_with_spin_orbit_eV": 0.61, "dimensions_of_bonding": 3, "is_polar": false, "nearest_neighbours_Å": {"Cd–Sb": 2.88, "Li–Sb": 2.88}, "neighbours": {"Li": "4 Sb at 2.88 Å and 6 Cd at 3.32 Å", "Cd": "4 Sb at 2.88 Å and 6 Li at 3.32 Å", "Sb": "4 Cd at 2.88 Å and 4 Li at 2.88 Å"}, "lowest_mixture_of_other_formulas": [{"formula": "Li4Cd5Sb5", "space_group": "R3m", "share_of_atoms": 0.778, "formation_energy_eV_per_atom": -0.369, "structure_is_from": "the Materials Project"}, {"formula": "Li4CdSb2", "space_group": "Pmn2_1", "share_of_atoms": 0.194, "formation_energy_eV_per_atom": -0.616, "structure_is_from": "our own calculations"}, {"formula": "Cd", "share_of_atoms": 0.028}], "energy_above_that_mixture_meV_per_atom": -47}, "structure": {"cell": {"a": 6.648}, "sites": [["Li", "4a", 0, 0, 0], ["Cd", "4b", 0.5, 0.5, 0.5], ["Sb", "4c", 0.25, 0.25, 0.25]], "relaxed_in": "r²SCAN+rVV10", "before_relaxation": {"source": "a calculated one from the Open Quantum Materials Database", "space_group": "F-43m", "cell": {"a": 6.695}, "sites": [["Li", "4a", 0, 0, 0], ["Cd", "4b", 0.5, 0.5, 0.5], ["Sb", "4c", 0.25, 0.25, 0.25]]}}, "notes_on_the_results": {"notes": ["Another structure of this formula, one built by analogy with a form of LiZnSb, in space group P6_3mc, lies 44 meV per atom above the crystal.", "The relaxed crystal is itself among the listed phases, one from OQMD.", "No moments survive from a start with parallel spins.", "The band gap is direct, at Γ."]}, "run_times": {"relaxation_and_ground_state": ["The learned potential PET-MAD, first guess at the structure, which DFT may not use (3 atoms): 11 s on 4 vCPUs (AMD EPYC).", "r²SCAN+rVV10 single point, 3 runs (3 atoms): from 3 s (5×5×5 k-mesh, spin-polarised) to 8 s (8×8×8 k-mesh) on 4 vCPUs (AMD EPYC), summing to 16 s.", "r²SCAN+rVV10 relaxation (3 atoms, 6×6×6 k-mesh, 4 steps): 10 s on 4 vCPUs (AMD EPYC).", "r²SCAN+rVV10 single point with band energies, 3 runs (3 atoms, 7×7×7 k-mesh): from 6 s (bands at 11 k-points) to 9 s (bands at 72 k-points) on 4 vCPUs (AMD EPYC), summing to 22 s.", "r²SCAN+rVV10+SOC single point with band energies, 2 runs (3 atoms, 6×6×6 k-mesh): 6 s (with a search for the band edges over many further k-points) and 7 s (bands at 7 k-points) on 4 vCPUs (AMD EPYC).", "Together these used 4.8 vCPU-minutes."]}}